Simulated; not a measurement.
{"material": "amorphous SiO₂/largely crystalline HfO₂ with an oxide layer of 50% Dy and 50% Ra", "family": "dipole layers between amorphous silica and largely crystalline hafnia", "design": {"dopant": "Dy", "codopant": "Ra", "share": 50}, "added_cations_1e14_per_cm2": {"Dy": 3.63, "Ra": 3.63}, "method": "Learned potentials made this structure. NEP89 quenched the two films, and PET-MAD relaxed them, and then, with every mass set to 25 u, melted the middle of the stack at 5000 K, held it at 3200 K for 4.5 ps, cooled it to 1400 K in 9 ps and then to 100 K, and relaxed it. r²SCAN in our DFT code at 500 eV (PAW, Γ point, dipole correction) then relaxed it for up to 12 steps, towards 0.12 eV/Å. Atoms tagged 0 stayed where the potentials put them, and those tagged 2 moved as one body. The undoped stacks' and crystalline oxides' values were calculated beforehand in our DFT code, with the same PAW files. A threshold shift is the vacuum step of a blank, which is the same stack with a layer of HfO₂, less this stack's. The learned potential is poor for open 4f shells, so it melted Y in place of Dy, and only the DFT relaxation tells the two apart. There Dy is trivalent, with its 4f electrons held in the core, so their levels are left out of the gap.", "check_against_measurements": "This method missed its check: for six elements, differences between mean shifts were 0.32 V off, where 0.25 was allowed and predicting no change gives 0.44. That supports a large change's direction, and not its size. The other quantities are unchecked. Measured with Dy alone, in other stacks: about −0.25 V from a 1 nm cap, of which an unknown share reached the interface (Van Elshocht et al., Journal of Vacuum Science and Technology B 27, 209, 2009). No measured shift was compared for Ra.", "limits": "There is no silicon channel, gate metal or fixed charge, and the layer was put at the interface by hand. The potentials have no explicit long-range electrostatics. PET-MAD's energies favour large dipoles more than r²SCAN's do, so it probably exaggerates differences between layers. The slab's free faces can set its gap. The melt's height is fixed by an assumed volume for each oxide, which the added thickness mostly repeats.", "note": "This is one small glass. Its step scatters from glass to glass by 0.6 to 1.2 V, depending on the layer, so only the mean of many is a prediction. A state's shares are as our DFT code divides it among the atoms, and another division would give other shares.", "caution": "Some of these results are doubtful; see the notes after them.", "zero_of_the_shifts": "The blank only adds HfO₂ to HfO₂, which should shift nothing, yet its vacuum step lies 0.26 ± 0.05 V from that of the stack with no layer, for an unknown cause. So the zero of these shifts is unsure by about that much, and those from the blank were mostly more negative than the measured ones.", "threshold_shift_of_all_cells_V": {"mean": -0.805, "standard_error": 0.084, "cells": 126, "mean_from_the_stack_with_no_layer": -0.534}, "r2SCAN": {"vacuum_step_hafnia_less_silica_eV": -0.981, "slab_gap_eV": 4.154, "highest_filled_state_shares": {"O": 0.94, "Si": 0.0, "Hf": 0.05, "Ra": 0.0, "Dy": 0.0}, "lowest_empty_state_shares": {"O": 0.58, "Si": 0.01, "Hf": 0.25, "Ra": 0.14, "Dy": 0.01}, "threshold_shift_V": -0.11, "largest_force_left_eV_per_angstrom": 0.056, "dopants": {"Dy": {"effective_coordination_number": 4.66, "oxygen_bond_angstrom": 2.212, "share_of_its_oxygens_on_Si": 0.56, "share_of_its_oxygens_on_Hf": 0.62}, "Ra": {"effective_coordination_number": 6.93, "oxygen_bond_angstrom": 2.899, "share_of_its_oxygens_on_Si": 0.18, "share_of_its_oxygens_on_Hf": 0.95}}, "Si_O_Si_bridges": 42, "oxygens_on_one_Si": 12, "O_O_bonds": 0}, "structure_from_the_learned_potentials": {"cell_angstrom": [10.5, 10.5, 30.0], "elements": "O O O Si O O Si Si O O O O O O Si O O Si Si O O O Si O O Si Si Si Si O O O Si Si O O O O O O O O O Si O Si O O O O O O Si Si Si O Si O Si O Si O O Si O Si Si O O O O O O O Hf Hf O O O Hf O O O Hf O Hf Hf O O O O Hf O Hf O O Hf O Hf O Hf O O Hf O Hf O O O O O O Hf O O O O Hf Hf Hf O O O O O Hf O Hf O O O Hf Hf Hf O O Hf O Hf O O O O O O Ra O O Ra O O O Dy Dy O Ra O O Dy Dy O Ra", "tags": "010101000100110001111001111100000010100001110011001100111000000011110011212111122111122221111111211112222122122221112211222111121211211221221121111111111111111111", "positions_angstrom": [[1.491, 1.993, 8.905], [2.605, 4.742, 10.07], [9.067, 2.102, 5.399], [6.608, 9.87, 14.103], [9.126, 8.83, 7.556], [3.105, 0.623, 12.857], [10.117, 4.784, 8.28], [3.852, 3.66, 6.568], [1.049, 8.034, 7.623], [3.155, 10.199, 10.297], [8.272, 7.332, 5.556], [5.706, 0.946, 8.126], [7.109, 2.14, 9.878], [0.276, 10.177, 9.016], [5.2, 6.271, 7.182], [8.322, 10.027, 5.361], [3.523, 3.583, 8.128], [0.44, 1.086, 9.743], [3.659, 6.084, 9.962], [0.306, 3.982, 12.508], [7.718, 7.811, 11.029], [2.605, 4.09, 5.655], [10.39, 8.672, 8.559], [1.038, 0.812, 11.267], [9.769, 6.187, 11.818], [8.311, 2.335, 10.941], [6.658, 9.055, 10.936], [9.838, 4.642, 11.383], [1.323, 4.971, 6.03], [8.034, 4.657, 5.753], [4.728, 7.453, 6.176], [4.507, 6.543, 8.63], [7.152, 0.854, 8.877], [3.943, 8.838, 6.472], [2.857, 7.519, 10.181], [4.949, 4.838, 6.478], [10.331, 4.655, 9.848], [9.481, 3.463, 7.576], [6.614, 1.457, 5.68], [8.233, 0.871, 7.658], [0.058, 4.29, 5.29], [7.364, 10.092, 9.88], [4.26, 3.664, 14.076], [3.721, 8.827, 9.666], [1.112, 4.947, 7.658], [1.286, 8.006, 6.011], [9.596, 1.895, 10.027], [3.198, 2.322, 10.735], [4.82, 10.1, 6.046], [6.773, 6.34, 7.443], [0.376, 8.587, 15.2], [10.087, 7.818, 9.87], [9.26, 3.594, 5.959], [5.319, 1.043, 6.536], [2.648, 3.163, 9.424], [6.549, 9.594, 12.469], [4.812, 4.663, 15.243], [9.29, 6.03, 7.641], [9.034, 8.709, 5.932], [0.013, 8.662, 5.282], [8.076, 6.075, 6.56], [2.578, 8.879, 5.622], [1.52, 6.485, 5.533], [8.101, 0.973, 6.035], [5.241, 8.687, 10.27], [2.716, 0.842, 11.351], [9.305, 7.637, 11.26], [9.91, 8.508, 12.49], [3.565, 8.89, 8.051], [4.25, 2.17, 6.139], [3.818, 5.022, 16.484], [8.325, 1.486, 12.279], [6.931, 5.425, 24.011], [0.104, 5.212, 22.151], [4.219, 5.662, 24.111], [3.957, 1.387, 17.961], [6.394, 4.469, 15.557], [1.781, 6.203, 17.938], [5.388, 2.279, 19.203], [4.336, 1.76, 24.15], [8.243, 0.311, 24.153], [0.892, 10.108, 20.77], [7.241, 3.791, 20.828], [9.375, 10.311, 20.569], [9.732, 1.467, 19.363], [7.0, 7.353, 23.325], [1.437, 3.618, 22.542], [5.297, 7.375, 24.544], [0.017, 3.543, 24.13], [2.624, 3.074, 18.047], [4.872, 2.299, 16.419], [10.487, 7.052, 14.108], [7.913, 3.965, 18.499], [1.035, 2.576, 19.4], [0.436, 1.904, 21.924], [0.136, 5.342, 15.625], [9.593, 9.133, 23.946], [1.686, 8.853, 18.326], [0.616, 7.363, 19.129], [1.728, 7.312, 20.762], [7.353, 2.022, 19.284], [8.059, 8.111, 24.718], [8.346, 6.235, 22.18], [9.209, 5.162, 23.705], [5.726, 2.009, 22.718], [6.937, 6.532, 15.007], [2.75, 2.169, 23.069], [4.929, 5.45, 22.296], [8.531, 6.438, 14.005], [2.365, 5.075, 23.548], [3.014, 0.052, 24.31], [8.518, 9.066, 22.236], [6.421, 3.931, 22.563], [2.435, 1.076, 19.469], [3.345, 9.669, 21.86], [1.894, 3.863, 20.593], [10.292, 6.822, 24.191], [4.208, 8.989, 23.78], [2.734, 9.611, 19.874], [0.012, 3.392, 14.436], [4.666, 3.71, 24.625], [5.527, 0.07, 24.271], [8.054, 3.35, 23.609], [7.281, 0.102, 20.138], [7.508, 1.189, 17.502], [8.112, 5.52, 20.167], [4.877, 6.105, 14.394], [9.42, 1.854, 23.487], [9.606, 5.985, 18.898], [0.241, 0.405, 24.098], [9.509, 8.804, 19.233], [1.826, 4.535, 16.833], [6.863, 0.17, 22.645], [9.03, 4.816, 17.103], [1.848, 3.36, 15.147], [2.912, 7.403, 24.006], [1.722, 0.273, 22.577], [6.326, 8.473, 14.928], [1.329, 6.88, 22.799], [5.834, 8.824, 22.377], [2.804, 0.477, 16.446], [6.602, 6.514, 19.685], [0.871, 8.849, 22.914], [8.413, 1.334, 21.835], [5.56, 0.515, 14.561], [10.488, 0.209, 16.831], [4.548, 5.829, 11.259], [0.207, 3.67, 17.837], [6.838, 8.788, 18.318], [1.861, 6.563, 13.682], [4.33, 9.94, 18.682], [8.064, 10.457, 14.594], [6.911, 2.066, 15.65], [9.713, 0.127, 13.094], [7.885, 6.457, 16.726], [3.047, 8.243, 15.792], [8.404, 3.908, 11.36], [8.868, 3.334, 15.632], [3.497, 1.633, 14.727], [3.288, 5.216, 12.806], [0.176, 1.444, 14.423], [4.339, 4.926, 19.426]]}, "structure_after_r2SCAN": {"cell_angstrom": [10.5, 10.5, 30.0], "elements": "O O O Si O O Si Si O O O O O O Si O O Si Si O O O Si O O Si Si Si Si O O O Si Si O O O O O O O O O Si O Si O O O O O O Si Si Si O Si O Si O Si O O Si O Si Si O O O O O O O Hf Hf O O O Hf O O O Hf O Hf Hf O O O O Hf O Hf O O Hf O Hf O Hf O O Hf O Hf O O O O O O Hf O O O O Hf Hf Hf O O O O O Hf O Hf O O O Hf Hf Hf O O Hf O Hf O O O O O O Ra O O Ra O O O Dy Dy O Ra O O Dy Dy O Ra", "tags": "010101000100110001111001111100000010100001110011001100111000000011110011212111122111122221111111211112222122122221112211222111121211211221221121111111111111111111", "positions_angstrom": [[1.491, 1.993, 8.905], [2.594, 4.74, 10.044], [9.067, 2.102, 5.399], [6.6, 9.895, 14.062], [9.126, 8.83, 7.556], [3.136, 0.591, 12.813], [10.117, 4.784, 8.28], [3.852, 3.66, 6.568], [1.049, 8.034, 7.623], [3.139, 10.193, 10.259], [8.272, 7.332, 5.556], [5.706, 0.946, 8.126], [7.105, 2.125, 9.888], [0.269, 10.177, 9.016], [5.2, 6.271, 7.182], [8.322, 10.027, 5.361], [3.523, 3.583, 8.128], [0.44, 1.087, 9.745], [3.649, 6.077, 9.959], [0.296, 3.956, 12.446], [7.704, 7.774, 10.964], [2.605, 4.09, 5.655], [10.39, 8.672, 8.559], [1.048, 0.824, 11.255], [9.758, 6.178, 11.777], [8.313, 2.33, 10.945], [6.664, 9.033, 10.905], [9.822, 4.638, 11.358], [1.323, 4.971, 6.03], [8.034, 4.657, 5.753], [4.728, 7.453, 6.176], [4.507, 6.543, 8.63], [7.152, 0.854, 8.877], [3.943, 8.838, 6.472], [2.848, 7.512, 10.165], [4.949, 4.838, 6.478], [10.339, 4.64, 9.835], [9.481, 3.463, 7.576], [6.614, 1.457, 5.68], [8.233, 0.871, 7.658], [0.058, 4.29, 5.29], [7.365, 10.074, 9.849], [4.321, 3.674, 13.991], [3.715, 8.816, 9.665], [1.112, 4.947, 7.658], [1.286, 8.006, 6.011], [9.587, 1.883, 10.014], [3.212, 2.312, 10.713], [4.82, 10.1, 6.046], [6.773, 6.34, 7.443], [0.313, 8.64, 15.091], [10.083, 7.793, 9.842], [9.26, 3.594, 5.959], [5.319, 1.043, 6.536], [2.646, 3.163, 9.424], [6.586, 9.572, 12.434], [4.848, 4.661, 15.178], [9.29, 6.03, 7.641], [9.034, 8.709, 5.932], [0.013, 8.662, 5.282], [8.076, 6.075, 6.56], [2.578, 8.879, 5.622], [1.52, 6.485, 5.533], [8.101, 0.973, 6.035], [5.233, 8.682, 10.262], [2.725, 0.833, 11.325], [9.29, 7.628, 11.231], [9.894, 8.533, 12.42], [3.565, 8.89, 8.051], [4.25, 2.17, 6.139], [3.883, 5.059, 16.424], [8.357, 1.509, 12.296], [6.924, 5.572, 23.866], [0.091, 5.36, 21.996], [4.212, 5.81, 23.966], [3.945, 1.461, 17.857], [6.441, 4.496, 15.44], [1.81, 6.323, 17.762], [5.389, 2.36, 19.074], [4.329, 1.907, 24.006], [8.236, 0.458, 24.008], [0.863, 10.245, 20.652], [7.161, 3.945, 20.665], [9.342, 10.381, 20.404], [9.721, 1.562, 19.24], [6.994, 7.5, 23.18], [1.43, 3.766, 22.397], [5.29, 7.522, 24.399], [0.01, 3.69, 23.985], [2.657, 3.162, 17.968], [4.89, 2.355, 16.3], [10.494, 7.069, 14.062], [7.952, 4.027, 18.383], [1.05, 2.657, 19.301], [0.434, 2.066, 21.775], [0.129, 5.392, 15.52], [9.586, 9.28, 23.801], [1.643, 8.966, 18.183], [0.627, 7.441, 18.962], [1.734, 7.473, 20.6], [7.347, 2.105, 19.149], [8.052, 8.258, 24.573], [8.339, 6.382, 22.035], [9.202, 5.309, 23.56], [5.719, 2.156, 22.573], [6.918, 6.573, 14.905], [2.743, 2.316, 22.924], [4.922, 5.597, 22.151], [8.502, 6.512, 13.907], [2.358, 5.222, 23.403], [3.007, 0.199, 24.165], [8.511, 9.213, 22.091], [6.414, 4.078, 22.418], [2.434, 1.155, 19.361], [3.329, 9.791, 21.73], [1.893, 3.99, 20.454], [10.285, 6.969, 24.046], [4.202, 9.136, 23.635], [2.704, 9.688, 19.749], [0.046, 3.397, 14.377], [4.659, 3.857, 24.48], [5.52, 0.217, 24.126], [8.047, 3.497, 23.464], [7.273, 0.204, 20.013], [7.485, 1.25, 17.378], [8.112, 5.634, 20.015], [4.859, 6.115, 14.323], [9.413, 2.001, 23.343], [9.618, 6.07, 18.737], [0.234, 0.552, 23.953], [9.502, 8.897, 19.066], [1.875, 4.604, 16.738], [6.856, 0.317, 22.5], [9.043, 4.875, 16.986], [1.912, 3.491, 15.012], [2.905, 7.55, 23.861], [1.716, 0.42, 22.432], [6.277, 8.523, 14.912], [1.322, 7.027, 22.654], [5.827, 8.971, 22.232], [2.794, 0.586, 16.363], [6.629, 6.628, 19.517], [0.864, 8.996, 22.769], [8.412, 1.48, 21.693], [5.572, 0.578, 14.439], [10.407, 0.222, 16.784], [4.545, 5.825, 11.244], [0.246, 3.746, 17.719], [6.832, 8.898, 18.086], [1.862, 6.619, 13.631], [4.299, 9.987, 18.554], [8.062, 10.464, 14.556], [6.917, 2.122, 15.521], [9.733, 0.115, 13.132], [7.855, 6.507, 16.613], [3.027, 8.341, 15.793], [8.383, 3.917, 11.316], [8.895, 3.356, 15.536], [3.492, 1.68, 14.645], [3.295, 5.248, 12.828], [0.272, 1.468, 14.367], [4.383, 4.969, 19.348]]}, "notes_on_the_results": {"known_limit": "Where our DFT code holds a lanthanide's 4f shell in the core, it uses pslibrary's PAW files with an added f projector. That projector was set by agreement with VASP, so a repeat in VASP isn't wholly independent. "}, "run_times": ["melt and quench of 2 cells with the learned potential PET-MAD, 64 runs (162 atoms): 3,016 to 5,166 s each on 4 vCPUs (AMD EPYC, Intel Xeon).", "r²SCAN relaxation in our DFT code, 126 runs (162 atoms): 286 to 3,027 s each on 16 vCPUs (AMD EPYC, Intel Xeon).", "HSE06 single point in our DFT code, 4 runs (162 atoms): 567 to 840 s each on 16 vCPUs (AMD EPYC)."]}